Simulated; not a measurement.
{"formula": "IrO2", "space_group": "P4_2/mnm", "property": "surface energy and work function", "of": {"face": "(1 0 1)", "termination": "O, with Ir at 0.80 Å beneath it as cut"}, "method": {"name": "r²SCAN on a slab", "program": "dft", "known_error": "In our r²SCAN tests, work functions were 0.2 eV too low on average and up to 0.7 (37 faces of 16 crystals), and five elements' mean surface energies within 21% of measurement; compounds' are untested."}, "notes": ["The surface stress is rough: in our test on one face of a metal, it went from 0.8 to 1.9 N/m with the mesh and the thickness.", "The cut breaks 16.2 Ir–O (1.99 Å) bonds per nm², for the two new faces together.", "The slab is bare and stoichiometric. A learned potential (PET-OMat) chose its cut and starting positions, from which r²SCAN relaxed it. A reconstruction may have been missed, and no other thickness was tried.", "The values leave out spin–orbit coupling."], "structure": {"cell": {"a": 4.487, "c": 3.162}, "sites": [["Ir", "2a", 0, 0, 0], ["O", "4f", 0.3086, 0.3086, 0]], "relaxed_in": "r²SCAN", "starting_structure": "a measured one from the Crystallography Open Database", "slab": {"atoms": 30, "thickness_A": 12.9, "surface_cell": {"a": 4.49, "b": 5.49, "gamma": 90.0}}}, "values": {"surface_energy_J_per_m2": 2.0, "work_function_eV": 5.33, "tensile_surface_stress_averaged_over_directions_N_per_m": 1.4, "outer_atoms_move_out_from_slab_middle_A": {"O": -0.06}}, "ground_state": {"method": "r²SCAN", "program": "dft", "energy_above_hull_meV_per_atom": 0, "magnetic_order": "none"}, "run_times": {"this_property": ["The learned potential PET-OMat, first guess at the structure, which DFT may not use (6 atoms): 11 s on 4 vCPUs (AMD EPYC).", "The learned potential PET-OMat, screening and relaxations of candidate slabs, 3 runs (at most 112 atoms): from 48 s (1 face) to 2.8 min (13 faces) on 16 vCPUs, summing to 4.5 min.", "r²SCAN relaxation in a fixed cell, 3 runs (cell with vacuum): from 62 s (30 atoms, 72 k-points, 4 steps) to 2.3 min (18 atoms, 108 k-points, 8 steps) on 16 vCPUs, summing to 5.3 min.", "r²SCAN single point, 3 runs (cell with vacuum): from 27 s (30 atoms, 130 k-points) to 57 s (30 atoms, 162 k-points) on 16 vCPUs, summing to 1.9 min.", "r²SCAN single point, 3 runs (6 atoms): from 13 s (3,510 k-points) to 28 s (3,380 k-points) on 4 vCPUs (AMD EPYC), summing to 65 s.", "Together these used 3.2 vCPU-hours.", "These runs were for 3 cuts of its faces together."]}}